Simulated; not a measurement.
{"material": "amorphous Ta₁O₁.₅₂N₀.₆₅ on monolayer WS₂", "family": "amorphous insulators on monolayer channels", "design": {"channel": "WS2", "host": "Ta", "guest": null, "share": 0.1, "nitrogen": 0.3}, "what": "one periodic stack of amorphous Ta₁O₁.₅₂N₀.₆₅ and monolayer WS₂, with two interfaces", "formula": "Ta35W12H8N23O57S24", "method": "A stack is periodic, with one perfect trigonal prismatic sheet of 12 formula units between the two faces of a film of the insulator. The film was melted and quenched alone by the learned potential PET-MAD, with every mass set to 25 u, and four hydrogens on each face, which extra anions balance (two H₂O in an oxide). Restraints kept it within 21 Å, the anions apart, and each hydrogen on an anion near its face. That potential, with D3's dispersion, laid the sheet on the film and set the stack's height. Then r²SCAN+rVV10 relaxed its atoms for up to about eight steps at Γ, and r²SCAN at one other k-point lined up the sheet and the film's middle by the potentials at their atoms. The insulator's edges are medians over 6 cells of the glass alone, which PET-MAD quenched and r²SCAN relaxed. They are from PBE0 with 1/ε∞ of exact exchange, in one snapshot of PET-MAD's zero-point and 300 K vibrations. The sheet is cut from the 2H crystal, as r²SCAN+rVV10 relaxes that. Its edges are the free sheet's in HSE06, each moved as spin–orbit coupling moves r²SCAN's. The code is our DFT code, but for the crystal, the spin–orbit shifts and the glass's ε∞, which are VASP's.", "check_against_measurements": {"summary": "This method failed its check, against 20 barriers for holes by photoemission on MoS₂ and WS₂ of one or more layers. A change of insulator was 1.31 eV off (root mean square), where 0.5 was allowed and predicting no change gives 1.28. The values were 1.0 eV off, and the worst, one each of TiO₂ and ZnO, 2.5 eV. Three changes of channel on silica were 0.95 eV off, against 0.57. Six conduction edges by internal photoemission were from 0.4 eV too low to 1.4 eV too high. These figures are from before hydrogen was tethered to the anions in the melt. The channel's gap, which the barrier for electrons subtracts, is unchecked, as are the density, the permittivity and the bonds.", "properties": {}}, "caveats": ["The barriers rest on the dipoles of the film's faces, which the potential and the assumed amount of hydrogen set, and the standard errors leave that out. The potential feels no long-range field, and nothing keeps a film unpolarised. So a stack's barriers are for the film's middle, between faces whose own can differ by 2 eV. An insulator that is grown on a sheet may meet it quite differently, and its screening of the sheet's gap isn't included.", "A stack has a gap if r²SCAN gives it over 0.3 eV at its one k-point. The others are averaged in, and the mean is unsound if they are the majority.", "By our own rule, a cell is partly crystallised if its cations' strongest Bragg peak is over half a perfect crystal's. Glassy ones have 0.15 to 0.4 of it, and some lie between.", "The hybrid's gaps of these glasses can miss those of real films by about 2 eV either way. Silica's is 9.9 eV against a measured 8.9 (Afanas'ev and Stesmans, 2000).", "The quick quench leaves defects in some films, such as molecules of water, or silicon with under four anions."], "this_stack": {"electron_barrier_ev": 0.619, "hole_barrier_ev": 1.105, "r2scan_gap_at_one_k_point_ev": 0.209}, "mean_of_all_stacks": {"electron_barrier_ev": 0.352, "hole_barrier_ev": 1.37, "percent_with_a_gap": 93.75}, "partly_crystallised": false, "strongest_bragg_peak_of_the_cations": 0.305, "closest_pair_across_without_hydrogen": {"atoms": "S–O", "angstrom": 2.99}, "hydrogens_on_no_anion": 0, "oxygens_with_two_or_more_hydrogens": 1, "quench_ps": 13.8, "structure_from_learned_potential": {"lattice_angstrom": [[10.97, 0.0, 0.0], [-5.485, 9.5, 0.0], [0.0, 0.0, 26.649]], "sites_fractional": [["W", 0.1736, 0.6669, 0.053], ["S", 0.8395, 0.3333, 0.9932], ["S", 0.8409, 0.334, 0.1093], ["W", 0.3401, 0.9997, 0.0536], ["S", 0.0082, 0.6677, 0.9938], ["S", 0.0064, 0.6666, 0.1114], ["W", 0.1737, 0.1669, 0.0524], ["S", 0.8405, 0.833, 0.9937], ["S", 0.8406, 0.8341, 0.111], ["W", 0.3403, 0.5005, 0.0528], ["S", 0.0078, 0.1665, 0.9931], ["S", 0.007, 0.1676, 0.1106], ["W", 0.5074, 0.8335, 0.0532], ["S", 0.175, 0.5016, 0.9937], ["S", 0.1723, 0.4991, 0.1112], ["W", 0.5076, 0.3343, 0.0529], ["S", 0.1748, 0.0002, 0.9945], ["S", 0.1731, 0.0012, 0.1115], ["W", 0.674, 0.6669, 0.0527], ["S", 0.3407, 0.334, 0.9943], ["S", 0.3402, 0.3335, 0.1111], ["W", 0.8405, 0.0001, 0.0522], ["S", 0.507, 0.667, 0.9943], ["S", 0.5074, 0.6666, 0.1115], ["W", 0.6739, 0.166, 0.0524], ["S", 0.3408, 0.834, 0.9948], ["S", 0.3408, 0.8336, 0.1122], ["W", 0.8408, 0.5015, 0.0521], ["S", 0.5066, 0.1659, 0.995], ["S", 0.5088, 0.1683, 0.1115], ["W", 0.0072, 0.8333, 0.0527], ["S", 0.6733, 0.5004, 0.994], ["S", 0.6745, 0.5005, 0.1113], ["W", 0.0077, 0.3336, 0.0516], ["S", 0.6731, 0.9994, 0.9939], ["S", 0.6752, 0.0015, 0.1113], ["O", 0.5261, 0.2945, 0.7844], ["Ta", 0.2477, 0.0765, 0.5905], ["O", 0.471, 0.2765, 0.4677], ["O", 0.343, 0.7259, 0.4973], ["O", 0.1131, 0.3747, 0.354], ["O", 0.1091, 0.7571, 0.5295], ["Ta", 0.5437, 0.0901, 0.6003], ["Ta", 0.3087, 0.4219, 0.7593], ["O", 0.1726, 0.2042, 0.2883], ["N", 0.4077, 0.4019, 0.353], ["Ta", 0.1699, 0.5582, 0.6817], ["O", 0.5175, 0.3226, 0.8991], ["Ta", 0.1037, 0.2347, 0.8392], ["O", 0.9918, 0.9745, 0.6998], ["O", 0.2489, 0.9733, 0.2796], ["N", 0.8554, 0.274, 0.439], ["Ta", 0.8079, 0.1664, 0.5033], ["Ta", 0.1218, 0.8667, 0.7011], ["O", 0.8186, 0.7033, 0.8622], ["Ta", 0.8972, 0.3859, 0.6356], ["O", 0.2373, 0.3602, 0.5452], ["O", 0.5185, 0.7361, 0.5629], ["Ta", 0.8749, 0.6894, 0.7958], ["N", 0.324, 0.3655, 0.8258], ["O", 0.4267, 0.8608, 0.2513], ["O", 0.4646, 0.6102, 0.7738], ["O", 0.2779, 0.7856, 0.3379], ["Ta", 0.9483, 0.3792, 0.3724], ["O", 0.0414, 0.8403, 0.7684], ["O", 0.4082, 0.1025, 0.3677], ["Ta", 0.0083, 0.7054, 0.5916], ["O", 0.7374, 0.597, 0.7442], ["N", 0.9424, 0.4588, 0.7004], ["Ta", 0.5271, 0.1806, 0.4246], ["N", 0.6221, 0.8373, 0.7021], ["N", 0.6165, 0.6175, 0.6429], ["O", 0.6985, 0.7174, 0.498], ["O", 0.4572, 0.0001, 0.458], ["N", 0.5268, 0.9411, 0.6395], ["O", 0.19, 0.7421, 0.7027], ["Ta", 0.1334, 0.7318, 0.3827], ["O", 0.7681, 0.9194, 0.6187], ["N", 0.0786, 0.373, 0.6389], ["O", 0.087, 0.6012, 0.615], ["Ta", 0.2946, 0.8605, 0.499], ["O", 0.1373, 0.071, 0.3691], ["Ta", 0.3749, 0.2284, 0.8519], ["N", 0.1742, 0.4856, 0.7462], ["O", 0.3577, 0.6309, 0.6569], ["O", 0.6364, 0.3689, 0.6856], ["Ta", 0.6074, 0.7994, 0.7694], ["O", 0.8247, 0.5118, 0.6079], ["Ta", 0.7378, 0.5673, 0.6714], ["O", 0.6558, 0.1558, 0.5419], ["O", 0.9298, 0.8818, 0.4407], ["N", 0.7746, 0.2643, 0.7807], ["Ta", 0.7526, 0.3182, 0.2834], ["Ta", 0.6035, 0.4682, 0.3474], ["N", 0.9252, 0.7422, 0.6602], ["N", 0.4339, 0.1803, 0.6253], ["N", 0.0934, 0.1141, 0.6118], ["O", 0.8121, 0.226, 0.3344], ["O", 0.6513, 0.3556, 0.3877], ["O", 0.5613, 0.1391, 0.278], ["O", 0.4303, 0.5003, 0.4843], ["O", 0.1967, 0.8503, 0.4366], ["O", 0.1982, 0.2641, 0.4339], ["Ta", 0.4215, 0.9927, 0.3134], ["N", 0.2382, 0.1093, 0.5212], ["O", 0.3906, 0.0769, 0.8287], ["O", 0.7277, 0.2017, 0.6453], ["Ta", 0.8579, 0.9003, 0.5009], ["O", 0.6427, 0.1528, 0.8735], ["O", 0.7958, 0.967, 0.3795], ["N", 0.7102, 0.6633, 0.3644], ["N", 0.1477, 0.8935, 0.6214], ["O", 0.3766, 0.9775, 0.558], ["N", 0.9113, 0.4902, 0.3247], ["O", 0.2663, 0.0521, 0.71], ["O", 0.04, 0.3646, 0.8378], ["N", 0.8387, 0.3344, 0.226], ["O", 0.8454, 0.1102, 0.7167], ["N", 0.7038, 0.1671, 0.4364], ["Ta", 0.511, 0.6891, 0.4934], ["N", 0.7194, 0.9625, 0.4857], ["Ta", 0.6451, 0.9586, 0.4133], ["Ta", 0.3063, 0.2876, 0.4897], ["O", 0.9554, 0.1106, 0.5246], ["Ta", 0.1154, 0.0184, 0.3025], ["O", 0.921, 0.3049, 0.5589], ["N", 0.9379, 0.5626, 0.8066], ["O", 0.5444, 0.9638, 0.3561], ["O", 0.0658, 0.5563, 0.4124], ["O", 0.5232, 0.1057, 0.724], ["N", 0.1194, 0.2159, 0.7664], ["O", 0.9187, 0.8351, 0.5607], ["O", 0.0185, 0.7926, 0.3526], ["Ta", 0.9422, 0.0483, 0.7563], ["Ta", 0.9341, 0.9238, 0.6291], ["Ta", 0.4502, 0.2252, 0.6983], ["O", 0.6481, 0.4279, 0.2846], ["O", 0.9189, 0.911, 0.2987], ["Ta", 0.2171, 0.2817, 0.3597], ["Ta", 0.5487, 0.7462, 0.6332], ["N", 0.5897, 0.9615, 0.7806], ["O", 0.7963, 0.8451, 0.7814], ["Ta", 0.9605, 0.421, 0.7777], ["Ta", 0.8653, 0.8372, 0.369], ["Ta", 0.0724, 0.2666, 0.5812], ["O", 0.1937, 0.1487, 0.8815], ["O", 0.3775, 0.3504, 0.7086], ["O", 0.5241, 0.7641, 0.4267], ["O", 0.9315, 0.065, 0.8305], ["Ta", 0.6442, 0.0311, 0.7014], ["Ta", 0.5938, 0.1369, 0.8032], ["H", 0.8926, 0.3481, 0.1941], ["H", 0.3509, 0.7644, 0.2498], ["H", 0.449, 0.8962, 0.2172], ["H", 0.9308, 0.586, 0.3131], ["H", 0.7406, 0.1961, 0.8826], ["H", 0.5701, 0.2793, 0.9117], ["H", 0.6016, 0.3906, 0.7791], ["H", 0.8064, 0.7801, 0.8733]]}, "structure_after_r2scan": {"lattice_angstrom": [[10.97, 0.0, 0.0], [-5.485, 9.5, 0.0], [0.0, 0.0, 26.649]], "sites_fractional": [["W", 0.21, 0.6803, 0.0545], ["S", 0.8764, 0.3466, 0.995], ["S", 0.878, 0.3474, 0.1118], ["W", 0.3768, 0.0138, 0.0551], ["S", 0.044, 0.6808, 0.9953], ["S", 0.043, 0.68, 0.1131], ["W", 0.2102, 0.1803, 0.0545], ["S", 0.8769, 0.8467, 0.9955], ["S", 0.8771, 0.8471, 0.1132], ["W", 0.3768, 0.514, 0.0547], ["S", 0.0439, 0.1799, 0.9951], ["S", 0.0433, 0.1807, 0.1131], ["W", 0.544, 0.8472, 0.0546], ["S", 0.2112, 0.5145, 0.9954], ["S", 0.2092, 0.5131, 0.1133], ["W", 0.5436, 0.3472, 0.0548], ["S", 0.2111, 0.014, 0.9957], ["S", 0.2096, 0.0136, 0.1136], ["W", 0.7103, 0.68, 0.0544], ["S", 0.3766, 0.3476, 0.9962], ["S", 0.3767, 0.347, 0.1136], ["W", 0.8769, 0.0137, 0.0543], ["S", 0.5435, 0.6804, 0.9957], ["S", 0.544, 0.6804, 0.1135], ["W", 0.7102, 0.1797, 0.0544], ["S", 0.3772, 0.8477, 0.9959], ["S", 0.3772, 0.8468, 0.1136], ["W", 0.8767, 0.5141, 0.0539], ["S", 0.5432, 0.1797, 0.9966], ["S", 0.5444, 0.1807, 0.1138], ["W", 0.0438, 0.8471, 0.0544], ["S", 0.7092, 0.5132, 0.9953], ["S", 0.7109, 0.5138, 0.1134], ["W", 0.0442, 0.347, 0.0537], ["S", 0.7101, 0.0133, 0.9954], ["S", 0.7108, 0.0139, 0.1134], ["O", 0.5252, 0.2922, 0.7899], ["Ta", 0.2311, 0.0677, 0.5863], ["O", 0.4333, 0.2503, 0.4641], ["O", 0.3341, 0.7224, 0.4963], ["O", 0.0899, 0.3656, 0.351], ["O", 0.0979, 0.7391, 0.5312], ["Ta", 0.5188, 0.0797, 0.5988], ["Ta", 0.2985, 0.4127, 0.757], ["O", 0.1833, 0.2162, 0.292], ["N", 0.4089, 0.4211, 0.3603], ["Ta", 0.1626, 0.5491, 0.6785], ["O", 0.5047, 0.3037, 0.9021], ["Ta", 0.0937, 0.2256, 0.8369], ["O", 0.9806, 0.9681, 0.699], ["O", 0.2511, 0.9826, 0.2778], ["N", 0.8426, 0.2727, 0.4397], ["Ta", 0.7891, 0.1591, 0.5045], ["Ta", 0.111, 0.8541, 0.6989], ["O", 0.819, 0.7125, 0.8612], ["Ta", 0.8802, 0.3753, 0.6372], ["O", 0.2194, 0.3622, 0.5443], ["O", 0.5075, 0.7223, 0.5617], ["Ta", 0.8685, 0.6845, 0.7953], ["N", 0.3141, 0.3562, 0.823], ["O", 0.4059, 0.8371, 0.2468], ["O", 0.4488, 0.6027, 0.7709], ["O", 0.2656, 0.7875, 0.3338], ["Ta", 0.9522, 0.3971, 0.3811], ["O", 0.0333, 0.8297, 0.7663], ["O", 0.4351, 0.1193, 0.3569], ["Ta", 0.9885, 0.6912, 0.5914], ["O", 0.7246, 0.5857, 0.7458], ["N", 0.9258, 0.4461, 0.702], ["Ta", 0.516, 0.1786, 0.4228], ["N", 0.6116, 0.8332, 0.6996], ["N", 0.6057, 0.6075, 0.6438], ["O", 0.6871, 0.7107, 0.4928], ["O", 0.4473, 0.9875, 0.4486], ["N", 0.5059, 0.9285, 0.6365], ["O", 0.1821, 0.7328, 0.7003], ["Ta", 0.1149, 0.7208, 0.3776], ["O", 0.7531, 0.9033, 0.6142], ["N", 0.0615, 0.3595, 0.6394], ["O", 0.0659, 0.5832, 0.6158], ["Ta", 0.2722, 0.8473, 0.4957], ["O", 0.1695, 0.099, 0.3731], ["Ta", 0.3685, 0.2211, 0.8515], ["N", 0.1609, 0.4758, 0.7437], ["O", 0.3482, 0.6175, 0.6557], ["O", 0.6305, 0.3571, 0.6859], ["Ta", 0.5956, 0.7918, 0.7669], ["O", 0.8071, 0.5014, 0.609], ["Ta", 0.7254, 0.5558, 0.6733], ["O", 0.6375, 0.1494, 0.5402], ["O", 0.9254, 0.8925, 0.442], ["N", 0.7717, 0.2575, 0.7851], ["Ta", 0.7069, 0.2902, 0.2786], ["Ta", 0.602, 0.4785, 0.3553], ["N", 0.9131, 0.7296, 0.6618], ["N", 0.4169, 0.1833, 0.6212], ["N", 0.075, 0.1004, 0.61], ["O", 0.8019, 0.2731, 0.3347], ["O", 0.646, 0.3731, 0.3994], ["O", 0.5516, 0.1074, 0.263], ["O", 0.4235, 0.4939, 0.4839], ["O", 0.1698, 0.8356, 0.4364], ["O", 0.1721, 0.2757, 0.434], ["Ta", 0.4139, 0.9777, 0.3088], ["N", 0.2053, 0.1065, 0.5186], ["O", 0.3799, 0.0685, 0.8287], ["O", 0.7111, 0.1883, 0.6425], ["Ta", 0.8428, 0.8923, 0.5024], ["O", 0.6257, 0.1421, 0.8756], ["O", 0.7793, 0.9708, 0.3821], ["N", 0.7206, 0.6756, 0.3643], ["N", 0.1244, 0.8836, 0.6187], ["O", 0.3567, 0.9807, 0.5501], ["N", 0.9434, 0.5567, 0.3477], ["O", 0.2603, 0.0382, 0.7068], ["O", 0.0389, 0.3624, 0.8379], ["N", 0.828, 0.3592, 0.2284], ["O", 0.829, 0.1073, 0.7122], ["N", 0.6945, 0.1687, 0.4355], ["Ta", 0.4988, 0.6828, 0.4915], ["N", 0.6986, 0.9526, 0.4857], ["Ta", 0.6199, 0.9506, 0.4148], ["Ta", 0.282, 0.2849, 0.4879], ["O", 0.9307, 0.0992, 0.5258], ["Ta", 0.1231, 0.0273, 0.3078], ["O", 0.9062, 0.2959, 0.559], ["N", 0.9293, 0.5569, 0.8076], ["O", 0.5385, 0.9516, 0.3499], ["O", 0.0978, 0.5617, 0.4152], ["O", 0.5158, 0.1033, 0.7276], ["N", 0.1047, 0.2095, 0.7634], ["O", 0.9002, 0.8158, 0.5589], ["O", 0.0348, 0.8366, 0.3534], ["Ta", 0.924, 0.0442, 0.7526], ["Ta", 0.9218, 0.9104, 0.6285], ["Ta", 0.439, 0.2144, 0.6931], ["O", 0.642, 0.4215, 0.2933], ["O", 0.9258, 0.9455, 0.3032], ["Ta", 0.216, 0.2959, 0.3609], ["Ta", 0.5412, 0.737, 0.6317], ["N", 0.5818, 0.9547, 0.7799], ["O", 0.7865, 0.8393, 0.7775], ["Ta", 0.9555, 0.4168, 0.7785], ["Ta", 0.8655, 0.8558, 0.3704], ["Ta", 0.0575, 0.2569, 0.5809], ["O", 0.184, 0.1428, 0.8797], ["O", 0.3693, 0.3403, 0.7075], ["O", 0.5061, 0.7544, 0.424], ["O", 0.9164, 0.062, 0.8271], ["Ta", 0.6244, 0.0247, 0.6971], ["Ta", 0.5864, 0.1301, 0.8032], ["H", 0.9023, 0.3901, 0.2014], ["H", 0.3273, 0.7422, 0.2449], ["H", 0.4306, 0.8744, 0.2129], ["H", 0.885, 0.5617, 0.3194], ["H", 0.7224, 0.1776, 0.8852], ["H", 0.5636, 0.2593, 0.904], ["H", 0.5976, 0.3885, 0.7826], ["H", 0.817, 0.7974, 0.869]]}, "definitions": "The barrier for holes is the channel's valence edge less the insulator's, and that for electrons is the insulator's conduction edge less the channel's. By our own rule, the glass's valence edge passes over one filled level for every 20 anions, which in oxides usually puts it 0.2 to 0.7 eV under the highest, and with nitrogen can put it further. Its conduction edge passes over up to as many empty levels that are spread over fewer than ten atoms.", "run_times": ["r²SCAN and HSE06 on the channel in our DFT code, 2 runs (3 to 12 atoms): 22 to 28 s each on 16 vCPUs (AMD EPYC, Intel Xeon).", "melt, quench and vibrations of the glass with PET-MAD, 6 runs (98 atoms): 1,614 to 2,679 s each on 4 vCPUs (AMD EPYC).", "r²SCAN relaxation of the glass in our DFT code, 6 runs (98 atoms): 198 to 735 s each on 16 vCPUs (AMD EPYC, Intel Xeon).", "levels of the glass in our DFT code, once with HSE06 and twice with dielectric-dependent PBE0, 6 runs (98 atoms): 195 to 745 s each on 16 vCPUs (AMD EPYC, Intel Xeon).", "melt and quench of the film with PET-MAD, 16 runs (123 atoms): 758 to 1,588 s each on 4 vCPUs (AMD EPYC, Intel Xeon).", "relaxation of the sheet on the film with PET-MAD and D3, 16 runs (159 atoms): 394 to 850 s each on 4 vCPUs (AMD EPYC).", "r²SCAN+rVV10 relaxation of the stack in our DFT code, 16 runs (159 atoms): 65 to 142 s each on 16 vCPUs (AMD EPYC, Intel Xeon)."]}